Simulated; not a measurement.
{"formula": "Mg3Pd2Au", "space_group": "P4/mmm", "property": "relaxed structure and formation energy", "method": {"name": "r²SCAN", "program": "dft", "known_error": "On alloys and other crystals with few anions or none in our tests, it missed measured formation enthalpies by 0.05 eV per atom and volumes by 1.5% on average. Its competing phases and elements may have used any of our builds. Put on one zero, their energies agreed within 0.13 meV per atom in nine of ten, but about one magnetic run in fifty ended in another state."}, "notes": ["A learned potential took the relaxation's first steps, and DFT finished it. No distortion of lower symmetry was looked for, except any that an order of spins or orbitals brings, so the crystal may be unstable against one.", "The values with spin–orbit coupling rest on a further run, with no atom moved. All the others leave it out.", "The hull is built from a list of measured and predicted phases of these elements, in the same method. Most of those were relaxed by a learned potential and then loosely by DFT, which in a few left the potential's cell as it was.", "In our tests the cohesive energies of 22 transition metals missed by 0.4 eV per atom on average, and a compound carries its elements' errors in proportion.", "The states at the Fermi level are averaged over about 0.1 eV.", "A label such as Mg1 counts that element's sites, in the structure's order.", "The formation energy is relative to hcp Mg, fcc Pd (ferromagnetic in r²SCAN, unlike the real metal; the moments lower that metal by about 10 meV per Pd atom) and fcc Au.", "Our list of phases has no other structure of this formula, so none was compared."], "values": {"formation_energy_eV_per_atom": -0.68, "energy_above_hull_meV_per_atom": 5, "cohesive_energy_eV_per_atom": 3.47, "band_gap_eV": 0.0, "states_at_fermi_level_per_eV_per_atom": 0.33, "unenhanced_sommerfeld_coefficient_mJ_per_K2_per_mol_of_atoms": 0.78, "density_g_per_cm3": 8.19, "volume_Å3_per_atom": 16.31, "magnetic_order": "none", "formation_energy_with_spin_orbit_eV_per_atom": -0.68, "band_gap_with_spin_orbit_eV": 0.0, "states_at_fermi_level_with_spin_orbit_per_eV_per_atom": 0.34, "dimensions_of_bonding": 3, "is_polar": false, "nearest_neighbours_Å": {"Mg–Pd": 2.74, "Mg–Au": 2.82}, "neighbours": {"Mg1": "8 Pd at 2.74 Å and 6 Mg (4 at 3.16 and 2 at 3.18 Å)", "Mg2": "4 Pd at 2.74 Å, 4 Au at 2.82 Å and 5 Mg (4 at 3.16 and 1 at 3.18 Å)", "Pd": "8 Mg at 2.74 Å and 5 Pd (4 at 3.16 and 1 at 3.19 Å)", "Au": "8 Mg at 2.82 Å and 4 Au at 3.16 Å"}, "shortest_distances_of_other_pairs_Å": {"Pd–Au": 3.31}, "lowest_mixture_of_other_formulas": [{"formula": "Mg2PdAu", "space_group": "Fm-3m", "share_of_atoms": 0.667, "formation_energy_eV_per_atom": -0.668, "structure_is_from": "the Materials Project"}, {"formula": "MgPd", "space_group": "Pm-3m", "share_of_atoms": 0.333, "formation_energy_eV_per_atom": -0.717, "structure_is_from": "the Materials Project"}], "energy_above_that_mixture_meV_per_atom": 5}, "structure": {"cell": {"a": 3.158, "c": 9.809}, "sites": [["Mg", "1a", 0, 0, 0], ["Mg", "2g", 0, 0, 0.3242], ["Pd", "2h", 0.5, 0.5, 0.1627], ["Au", "1d", 0.5, 0.5, 0.5]], "relaxed_in": "r²SCAN", "before_relaxation": {"source": "a calculated one from the Alexandria database", "space_group": "P4/mmm", "cell": {"a": 3.192, "c": 9.862}, "sites": [["Mg", "1a", 0, 0, 0], ["Mg", "2g", 0, 0, 0.3226], ["Pd", "2h", 0.5, 0.5, 0.163], ["Au", "1d", 0.5, 0.5, 0.5]]}}, "notes_on_the_results": {"notes": ["The relaxed crystal is itself among the listed phases, one from Alexandria.", "No lower state came from starting with parallel spins."]}, "run_times": {"relaxation_and_ground_state": ["The learned potential PET-MAD, first guess at the structure, which DFT may not use (6 atoms): 10 s on 4 vCPUs (AMD EPYC).", "r²SCAN single point, 5 runs (6 atoms): from 7 s (324 k-points, light settings) to 12 s (864 k-points) on 4 vCPUs (AMD EPYC), summing to 46 s.", "r²SCAN relaxation (6 atoms, 384 k-points, 7 steps): 15 s on 4 vCPUs (AMD EPYC).", "r²SCAN relaxation (6 atoms, 864 k-points, 7 steps): 9 s on 16 vCPUs (AMD EPYC).", "r²SCAN single point with band energies (6 atoms, 486 k-points, bands at 234 k-points): 20 s on 4 vCPUs (AMD EPYC).", "r²SCAN single point with density of states (6 atoms, 243 k-points, 1,944-point k-mesh for the density of states): 11 s on 4 vCPUs (AMD EPYC).", "r²SCAN+SOC single point with density of states (6 atoms, 243 k-points, 1,944-point k-mesh for the density of states): 13 s on 16 vCPUs (AMD EPYC).", "Together these used 13 vCPU-minutes."]}}